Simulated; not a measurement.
{"formula": "Zr", "space_group": "Fm-3m", "property": "orbital make-up of the electronic states", "method": {"name": "r²SCAN, with Löwdin's projections of the states", "program": "our DFT code", "known_error": "In our tests on 61 crystals, our DFT code and VASP agreed within 0.05 eV on a centre and 1 point on a share nine times in ten, but another choice of orbitals often changes a share by 10 to 60% of itself, and typically moves a centre by 0.1 eV, or by 0.3 for an early metal's d and 0.7 for a metal's p."}, "notes": ["Our DFT code projects the states on free atoms' orbitals, made orthogonal by Löwdin's method, and our own script averages over energy, so counts and shares are approximate.", "A shell's centre is the mean energy of the middle 80% of its filled states, over all its element's atoms, and its marks are the means around their 10% and 90% points. Its count includes its share of the bonds, so a formally empty shell has one too.", "Energies are from the Fermi level, and states are counted down to −17 eV. A shell may have gaps between its marks, so its centre is a mean and needn't be a level. Weight in a distant band can pull a mark far out, and the centre too.", "Densities of states are of both spins, and are converged to about 5%, except beside narrow peaks and in dips. Those at the Fermi level are averaged over about 0.1 eV, so beside a steep edge they take in its tail.", "The rest of the states lies in shells that aren't named, such as most elements' outer s, or in no orbital, as between the atoms. Most metals' empty p shells aren't projected on, so their neighbours' counts and shares take in part of that weight.", "The remaining notes are on the crystal's structure and ground state.", "A real form can lie above another if it is made at high pressure or temperature. DFT can also misrank two forms, as r²SCAN puts rutile above anatase, and hcp Co above bcc."], "values": {"filled_shells": {"Zr 4d": {"electrons_per_atom": 3.1, "centre_eV": -1.4, "lower_mark_eV": -2.7, "upper_mark_eV": -0.2}}, "states_at_the_fermi_level_per_eV_per_atom": 1.43, "mean_states_per_eV_per_atom_in_ranges_from_the_fermi_level": {"−1.5 to 0 eV": 1.21, "−0.3 to 0 eV": 1.46, "0 to 0.3 eV": 1.4, "0 to 1.5 eV": 1.37}, "shares_at_the_fermi_level_percent": {"Zr 4d": 85, "the rest": 15}, "states_at_the_fermi_level_per_eV_per_atom_of_its_element": {"Zr 4d": 1.22}}, "structure": {"cell": {"a": 4.536}, "sites": [["Zr", "4a", 0, 0, 0]], "relaxed_in": "r²SCAN", "starting_structure": "a calculated one from the Alexandria database"}, "ground_state": {"method": "r²SCAN", "program": "our DFT code", "energy_above_hull_meV_per_atom": 70, "magnetic_order": "none"}, "notes_on_the_results": {"notes": ["Within 1.5 eV of the Fermi level the density of states, per eV and atom and averaged over about 0.1 eV, is highest (1.65) at +0.45 eV. Within 1.5 eV of the Fermi level it is lowest (0.98) at −1.30 eV.", "The remaining notes are on the crystal's structure and ground state.", "Another structure of this formula, a measured one (COD 9008523) in space group P6_3/mmc, lies 57 meV per atom below the crystal."]}, "run_times": {"this_property": ["Our DFT code, r²SCAN single point with density of states (1 atom, 13×13×13 k-mesh, 25×25×25 k-mesh for the density of states): 4 s on 4 vCPUs (AMD EPYC)."]}}